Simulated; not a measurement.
{"formula": "KNdW2O8", "space_group": "C2/m", "property": "relaxed structure and formation energy", "method": {"name": "r²SCAN", "program": "our DFT code", "known_error": "On compounds of trivalent lanthanides with 4f in the core in our tests, it missed measured volumes by 1.5% and five formation enthalpies by 0.1 eV per atom on average. Its competing phases and elements may have used any of our builds. Put on one zero, their energies agreed within 0.13 meV per atom in nine of ten, but about one magnetic run in fifty ended in another state."}, "notes": ["A learned potential took the relaxation's first steps, and DFT finished it. No distortion of lower symmetry was looked for, except any that an order of spins or orbitals brings, so the crystal may be unstable against one.", "The values with spin–orbit coupling rest on a further run, with no atom moved. All the others leave it out. In our tests on six compounds, our DFT code and VASP differed by 0.01 eV per atom on average in the coupling's effect on the formation energy.", "The hull is built from a list of measured and predicted phases of these elements, in the same method. Most of those were relaxed by a learned potential and then loosely by DFT, which in a few left the potential's cell as it was.", "A label such as W1 counts that element's sites, in the structure's order.", "The formation energy is relative to bcc K, double hcp Nd, bcc W and O₂ molecules.", "Nd is calculated as trivalent, with its 4f electrons held in the core, so their moment and levels are left out. Its PAW file is pslibrary's, regenerated with an added f projector that was set by agreement with VASP.", "Holding 4f in the core leaves false steps in formation energy from one lanthanide to the next. In our tests against measurement, and relative to La₂O₃, the sesquioxides in plain r²SCAN are bound too weakly by 0.4 eV for each Pr, 0.25 for Nd and 0.1 for Sm, and too strongly by up to 0.1 for Tb to Er and 0.2 for Tm. Gd's and Lu's, with 4f in the valence, are 0.15 and 0.2 too weak on that scale. The steps are smaller in alloys. The energy above the hull mostly cancels these steps. A frozen 4f shell overstates the lanthanides' contraction. In our r²SCAN tests against measured cells, insulators' volumes were typically 2% too large with Pr or Nd and 1 to 2% too small with Dy to Tm, against 0.5% too large with Y, La or Lu.", "The gap in r²SCAN is usually too narrow, but the 4f levels that are left out, above all Pr's and Tb's, can really lie inside a wide gap, and make the real one narrower still.", "Its values with spin–orbit coupling are our DFT code's without it, plus the changes that VASP finds in r²SCAN, since our DFT code can't add it with our PAW files that hold 4f electrons in the core."], "values": {"formation_energy_eV_per_atom": -2.754, "energy_above_hull_meV_per_atom": 0, "band_gap_eV": 4.1, "gap_is_direct": false, "least_direct_gap_eV": 4.11, "density_g_per_cm3": 6.73, "volume_Å3_per_atom": 13.96, "magnetic_order_without_4f_moments": "none", "formation_energy_with_spin_orbit_eV_per_atom": -2.732, "band_gap_with_spin_orbit_eV": 4.03, "least_direct_gap_with_spin_orbit_eV": 4.04, "dimensions_of_bonding": 3, "is_polar": false, "nearest_neighbours_Å": {"W–O": 1.77, "Nd–O": 2.43, "K–O": 2.57}, "neighbours": {"K": "8 O at 2.57 to 2.97 Å [3 more O at 3.58 to 3.67 Å]", "Nd": "8 O (2 at 2.43, 4 at 2.46 and 2 at 2.53 Å)", "W1": "6 O (2 at 1.77, 2 at 1.91 and 2 at 2.20 Å) [WO₆ octahedron, uneven bonds, angles 72 to 105°]", "W2": "6 O at 1.78 to 2.16 Å [WO₆ octahedron, uneven bonds, angles 74 to 101°]", "O1": "1 W at 1.84 Å, 2 Nd at 2.53 Å and 1 K at 2.69 Å", "O2": "3 W (1 at 1.97 and 2 at 2.20 Å) and 1 K at 2.57 Å", "O3 and O4": "1 W at 1.77 to 1.78 Å, 1 Nd at 2.43 to 2.46 Å and 1 K at 2.84 to 2.86 Å", "O5": "2 W at 1.91 and 2.16 Å (105° apart), 1 Nd at 2.46 Å and 1 K at 2.97 Å"}, "shortest_distances_of_other_pairs_Å": {"W–W": 3.23, "K–W": 3.44, "Nd–W": 3.54, "K–K": 3.64, "K–Nd": 3.85}, "lowest_mixture_of_other_formulas": [{"formula": "Nd2W2O9", "space_group": "P2_1/c", "share_of_atoms": 0.542, "formation_energy_eV_per_atom": -2.993, "structure_is_from": "the Materials Project"}, {"formula": "K2W2O7", "space_group": "P2_1/c", "share_of_atoms": 0.458, "formation_energy_eV_per_atom": -2.396, "structure_is_from": "the Materials Project"}], "energy_above_that_mixture_meV_per_atom": -35}, "measured": ["Measured at an unlisted temperature: a = 10.220 Å, b = 10.780 Å, c = 7.540 Å and β = 126.50° (Kristallografiya 17, 859, 1972; COD 1526672). The relaxed volume is 0.3% larger. In the measured cell, the relaxed fractional coordinates put every atom within 0.07 Å of its measured place.", "Measured: volume 13.91 Å³/atom (diffraction)."], "structure": {"cell": {"a": 10.217, "b": 10.813, "c": 7.51, "beta": 126.16}, "sites": [["K", "4i", 0.1885, 0, 0.5253], ["Nd", "4g", 0, 0.1957, 0], ["W", "4h", 0, 0.3352, 0.5], ["W", "4i", 0.2996, 0, 0.0558], ["O", "4i", 0.0768, 0, 0.896], ["O", "4i", 0.4846, 0, 0.6584], ["O", "8j", 0.0453, 0.2359, 0.3553], ["O", "8j", 0.1695, 0.373, 0.0659], ["O", "8j", 0.2185, 0.3742, 0.736]], "relaxed_in": "r²SCAN", "before_relaxation": {"source": "a measured one from the Crystallography Open Database", "space_group": "C2/m", "cell": {"a": 10.22, "b": 10.78, "c": 7.54, "beta": 126.5}, "sites": [["K", "4i", 0.189, 0, 0.527], ["Nd", "4g", 0, 0.1952, 0], ["W", "4h", 0, 0.3358, 0.5], ["W", "4i", 0.2991, 0, 0.0552], ["O", "4i", 0.075, 0, 0.888], ["O", "4i", 0.488, 0, 0.659], ["O", "8j", 0.047, 0.242, 0.357], ["O", "8j", 0.168, 0.378, 0.063], ["O", "8j", 0.22, 0.377, 0.737]]}}, "notes_on_the_results": {"notes": ["Through its 8 O, Nd shares edges with 1 Nd and 2 W, and corners with 6 W. Through its 6 O, W1 shares edges with 3 W, and corners with 4 Nd. Through its 6 O, W2 shares edges with 2 Nd and 2 W, and corners with 2 Nd. That count leaves out K.", "Another structure of this formula, one built by analogy in space group C2/c, lies 4 meV per atom above the crystal, which counts as a tie, and has nearly the same volume.", "The relaxed crystal is itself among the listed phases, one from the Materials Project, and the Materials Project or the COD lists a sample in its space group.", "No moments survive from a start with parallel spins.", "The band gap is indirect, from a point near k = (0, 0.6, 0) to a point near k = (0, 0.36, 0). At their nearest, the two edges' k-points lie 0.14 Å⁻¹ apart. The least direct gap lies at a point near k = (0, 0.46, 0). Here k is in the reciprocal axes of the conventional cell.", "In VASP's r²SCAN, the gap with spin–orbit coupling is 4.03 eV, against 4.10 eV without it."]}, "run_times": {"relaxation_and_ground_state": ["The learned potential PET-OMat, first guess at the structure, which DFT may not use (24 atoms): 9 s on 4 vCPUs (Intel Xeon).", "Our DFT code, r²SCAN single point (24 atoms, 3×3×3 k-mesh, spin-polarised): 20 s on 4 vCPUs (AMD EPYC).", "Our DFT code, r²SCAN single point (24 atoms, 5×5×5 k-mesh): 11 s on 16 vCPUs (AMD EPYC).", "Our DFT code, r²SCAN relaxation (24 atoms, 3×3×3 k-mesh, 7 steps): 11 s on 16 vCPUs (AMD EPYC).", "Our DFT code, r²SCAN single point with band energies, 2 runs (24 atoms, 3×3×3 k-mesh): 9 s (bands at 31 k-points) and 17 s (bands at 77 k-points) on 16 vCPUs (AMD EPYC).", "Our DFT code, r²SCAN single point with band energies (24 atoms, 3×3×3 k-mesh, bands at 15 k-points): 21 s on 4 vCPUs (AMD EPYC)."]}}